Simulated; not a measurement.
{"formula": "FeGa5", "space_group": "I4/mcm", "property": "phonon-limited electrical resistivity", "method": {"name": "An attempt at harmonic phonons and their coupling to each spin's electrons by linear response in PBEsol, without spin–orbit coupling, and then at the Boltzmann equation with the spins held as they came out, whose result our own script scales to the converged plasma energies", "program": "dft"}, "notes": ["Magnons and disorder of the spins are left out. They add to the resistivity and mix the two spins' currents, the more so the nearer the ordering temperature is, which isn't calculated here.", "These numbers are for spins that are held in order, which can itself make directions differ. If the real crystal orders only below 300 K, or not at all, then at 300 K its current isn't polarised, and any disordered moments may scatter more than the phonons do.", "It's in PBEsol since we don't run r²SCAN's linear response on magnets.", "The remaining notes are on the crystal's structure and ground state.", "r²SCAN puts the magnetic metals Cr, Fe and Co too low in energy beside many of their compounds, so one that has been made can seem unstable, most of all where that element is among its competing phases.", "r²SCAN can give a metal moments that are too large, or that the real one lacks, and can choose the wrong order."], "caution": "Some of these results are doubtful; see the notes after them.", "structure": {"cell": {"a": 6.342, "c": 9.541}, "sites": [["Fe", "4a", 0, 0, 0.25], ["Ga", "4c", 0, 0, 0], ["Ga", "16l", 0.1523, 0.6523, 0.1458]], "relaxed_in": "r²SCAN", "starting_structure": "a guess, made by putting other elements into another crystal's structure, and relaxing or resizing it with learned potentials"}, "values": {"resistivity_300K_microohm_cm": null}, "ground_state": {"method": "r²SCAN", "program": "dft", "energy_above_hull_meV_per_atom": 57, "magnetic_order": "ferromagnetic"}, "notes_on_the_results": {"notes": ["No value is given. PBEsol loses or turns 61% of its moments, so the response would be of another state than the ground state's. Either state may be the real one.", "The run's numbers follow all the same. They may be far off.", "The DFT code relaxed the crystal again in PBEsol, starting from the ground state's magnetic order, where its volume is 3.4% smaller. The moments within its atoms' spheres are 62% below the ground state's, and its net moment is 0.75 μB per formula unit, against the ground state's 1.63. Linear response gave its harmonic phonons and their coupling to each spin's electrons, on a mesh that stands for a supercell 13 Å wide.", "With the spins held as they came out, the Boltzmann equation gives a perfect crystal 102 μΩ cm from phonons at 300 K, as the inverse of its mean conductivity. It is 109 in the plane of a and b, and 90.3 along c. The mean free path, weighted by the current, is 2.33 nm. That is so short that a real crystal's resistivity would begin to saturate.", "Carriers, in PBEsol: those of the majority spin have a plasma energy of 2.44 eV and 0.20 states per eV per atom, with λ = 0.71 and λ_tr = 0.71. Those of the minority have a plasma energy of 2.06 eV and 0.49 states per eV per atom, with λ = 1.19 and λ_tr = 1.30. λ_tr counts each collision by how much it turns the current.", "By Ziman's formula, each spin's conductivity goes as its plasma energy squared over λ_tr. If only phonons scatter, and no collision flips a spin, the current's spin polarisation is then +44% in the mean over directions, and runs from +40% to +50% with the direction.", "By Drude's formula, the resistivity is scaled from the plasma energies on the Fermi surface's mesh to the converged ones. On half as many points along each axis of that mesh, it differs by up to 2%. For any spin that carries much of the current, the full mesh's density of states is within 3% of the converged one. The phonons' own mesh wasn't refined."], "on_the_method": {"known_error": "It leaves out magnons and disorder of the spins, and in our tests it gave 0.24 to 0.79 times the measured resistivities of seven magnets that are ordered at 300 K, and Fe's current a polarisation of 21%, against 77% measured in a film (arXiv:2412.20531). Those runs had passed the checks that this one failed."}}, "run_times": {"this_property": ["PBEsol single point, 2 runs (12 atoms, spin-polarised): 10 s (75 k-points) and 27 s (8×8×8 k-mesh) on 4 vCPUs (AMD EPYC).", "PBEsol relaxation (12 atoms, 200 k-points, spin-polarised, 6 steps): 12 s on 16 vCPUs (AMD EPYC).", "PBEsol DFPT electron–phonon coupling with its ground state and Boltzmann resistivity (12 atoms, 6×6×6 k-mesh, 2×2×2 q-mesh, 14×14×14 fine k- and q-mesh, spin-polarised): 91 min on 60 vCPUs (Intel Xeon).", "Together these used 91 vCPU-hours."]}}